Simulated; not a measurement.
{"formula": "PtAu2Sn2Sb2", "space_group": "C2/m", "property": "band gap", "method": {"name": "HSE06, without phonons or spin–orbit coupling, but for the values that name the coupling", "program": "dft", "known_error": "In our tests HSE06 closed several narrow gaps, of up to 0.3 eV, and an optical one of 0.75 eV. A zero can also be false where the real crystal has a lower symmetry."}, "structure": {"cell": {"a": 12.838, "b": 4.296, "c": 7.016, "beta": 122.46}, "sites": [["Pt", "2a", 0, 0, 0], ["Au", "4i", 0.2702, 0, 0.285], ["Sn", "4i", 0.373, 0, 0.0255], ["Sb", "4i", 0.1028, 0, 0.4525]], "relaxed_in": "r²SCAN", "starting_structure": "a calculated one from the Alexandria database"}, "values": {"band_gap_eV": 0.0, "band_gap_with_spin_orbit_eV": 0.0}, "ground_state": {"method": "r²SCAN", "program": "dft", "energy_above_hull_meV_per_atom": 77, "band_gap_eV": 0.0, "band_gap_with_spin_orbit_eV": 0.0, "magnetic_order": "none"}, "notes_on_the_results": {"notes": ["When HSE06 is made self-consistent with spin–orbit coupling, there is still no gap."]}, "run_times": {"this_property": ["HSE06 single point with band energies (7 atoms, 108 k-points, bands at 9 k-points): 27 s on 16 vCPUs (Intel Xeon).", "r²SCAN+SOC single point with band energies (7 atoms, 189 k-points, with a search for the band edges over many further k-points): 15 s on 16 vCPUs (AMD EPYC).", "HSE06+SOC single point with band energies (7 atoms, 108 k-points, bands at 4 k-points): 2.1 min on 32 vCPUs (AMD EPYC).", "Together these used 79 vCPU-minutes."]}}